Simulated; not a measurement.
{"formula": "YbCmSe3", "space_group": "Cmcm", "property": "Bader charges", "method": {"name": "r²SCAN+rVV10, with Bader's analysis of the density", "program": "our DFT code", "known_error": "In our tests on over 100 crystals, our DFT code's and VASP's mean charges of an element differed by 0.01 e in the median, and by about 0.3 e at most, in perchlorates, where our DFT code's match a calculation with all the electrons."}, "notes": ["A Bader charge is not an oxidation state: in a salt it's usually smaller, and in an alloy it also counts how the atoms share the space.", "Our own script averages the atoms' charges, and gives any maximum of the density on a bond between two like atoms of a non-metal or metalloid to those atoms.", "Electrons between the atoms, as in an electride, count as an atom's unless the density has a maximum there.", "The values leave out spin–orbit coupling.", "The remaining notes are on the crystal's structure and ground state.", "Nearly all the compounds of Cm from which the hull is built are copies of like elements' compounds, so a missing competing phase is likelier than usual.", "r²SCAN binds trivalent Yb too weakly, by about 0.6 eV for each Yb atom beyond its usual error, and divalent YbCl₂ by 0.4, in our tests against measurement. It also puts Yb's filled 4f levels too high, which narrows the gap of a compound of divalent Yb or closes it.", "r²SCAN+rVV10 can give a metal moments that are too large, or that the real one lacks, and can choose the wrong order."], "caution": "The crystal's structure or ground state is in some doubt; see the notes after the results.", "structure": {"cell": {"a": 3.986, "b": 13.034, "c": 9.872}, "sites": [["Yb", "4a", 0, 0, 0], ["Cm", "4c", 0, 0.2507, 0.25], ["Se", "4c", 0, 0.9099, 0.25], ["Se", "8f", 0, 0.3538, 0.567]], "relaxed_in": "r²SCAN+rVV10", "starting_structure": "a guess, made by putting other elements into another crystal's structure, with its cell estimated from like compounds, by learned potentials and a fit to DFT's volumes"}, "values": {"mean_charges_e": {"Yb": 1.74, "Cm": 1.78, "Se": -1.17}, "mean_basin_volumes_Å3": {"Yb": 15.0, "Cm": 20.2, "Se": 31.0}}, "ground_state": {"method": "r²SCAN+rVV10", "program": "our DFT code", "energy_above_hull_meV_per_atom": 43, "magnetic_order": "ferrimagnetic", "kind_of_order_is_decided_in_this_method": false}, "notes_on_the_results": {"notes": ["The remaining notes are on the crystal's structure and ground state.", "Two compounds that might be among its lowest competing phases, Yb₁₁Cm₄Se₂₂ (structure by analogy, space group C2/m, with 37 atoms in its primitive cell) and Yb₃CmSe₆ (structure by analogy, space group P2_1/m, with 20 atoms in its primitive cell), went uncalculated, so the energy above the hull may be too low.", "One structure of this formula that might lie lower, YbCmSe₃ (structure by analogy, space group P2_1/m, with 20 atoms in its primitive cell), went uncalculated, so the energy above the hull may be too low.", "The magnetic order is undecided, since the lowest states are too close to rank with confidence.", "With an open 4f shell on Yb, the crystal may really have a gap: in our tests r²SCAN left none in NaYbS₂, to which HSE06 gave 2.2 eV."]}, "run_times": {"this_property": ["Our DFT code, r²SCAN+rVV10 single point with Bader charges (10 atoms, 480 k-points, spin-polarised): 4.6 min on 16 vCPUs (Intel Xeon)."]}}